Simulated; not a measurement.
{"formula": "HfZr6Ti2", "space_group": "P6/mmm", "property": "relaxed structure and formation energy", "method": {"name": "r²SCAN", "program": "dft", "known_error": "On alloys and other crystals with few anions or none in our tests, it missed measured formation enthalpies by 0.05 eV per atom and volumes by 1.5% on average. Its competing phases and elements may have used any of our builds. Put on one zero, their energies agreed within 0.13 meV per atom in nine of ten, but about one magnetic run in fifty ended in another state."}, "notes": ["A learned potential took the relaxation's first steps, and DFT finished it. No distortion of lower symmetry was looked for, except any that an order of spins or orbitals brings, so the crystal may be unstable against one.", "The values with spin–orbit coupling rest on a further run, with no atom moved. All the others leave it out.", "The hull is built from a list of measured and predicted phases of these elements, in the same method. Most of those were relaxed by a learned potential and then loosely by DFT, which in a few left the potential's cell as it was.", "In our tests the cohesive energies of 22 transition metals missed by 0.4 eV per atom on average, and a compound carries its elements' errors in proportion.", "The states at the Fermi level are averaged over about 0.1 eV.", "The formation energy is relative to hcp Hf, ω-Zr (lower in r²SCAN than its usual form) and ω-Ti (lower in r²SCAN than its usual form).", "Our list of phases has no other structure of this formula, so none was compared."], "structure": {"cell": {"a": 8.537, "c": 3.056}, "sites": [["Hf", "1a", 0, 0, 0], ["Zr", "6k", 0.3367, 0, 0.5], ["Ti", "2c", "1/3", "2/3", 0]], "relaxed_in": "r²SCAN", "before_relaxation": {"source": "a calculated one from the Alexandria database", "space_group": "P6/mmm", "cell": {"a": 8.564, "c": 3.052}, "sites": [["Hf", "1a", 0, 0, 0], ["Zr", "6k", 0.3364, 0, 0.5], ["Ti", "2c", "1/3", "2/3", 0]]}}, "values": {"formation_energy_eV_per_atom": 0.042, "energy_above_hull_meV_per_atom": 52, "cohesive_energy_eV_per_atom": 5.5, "band_gap_eV": 0.0, "states_at_fermi_level_per_eV_per_atom": 0.89, "unenhanced_sommerfeld_coefficient_mJ_per_K2_per_mol_of_atoms": 2.09, "density_g_per_cm3": 7.07, "volume_Å3_per_atom": 21.43, "magnetic_order": "none", "formation_energy_with_spin_orbit_eV_per_atom": 0.041, "band_gap_with_spin_orbit_eV": 0.0, "states_at_fermi_level_with_spin_orbit_per_eV_per_atom": 0.89, "dimensions_of_bonding": 3, "is_polar": false, "nearest_neighbours_Å": {"Zr–Zr": 2.79, "Hf–Hf": 3.06, "Ti–Ti": 3.06}, "neighbours": {"Hf": "2 Hf at 3.06 Å and 12 Zr at 3.26 Å", "Zr": "5 Zr (1 at 2.79, 2 at 2.87 and 2 at 3.06 Å), 4 Ti at 3.22 Å and 2 Hf at 3.26 Å", "Ti": "2 Ti at 3.06 Å and 12 Zr at 3.22 Å"}, "lowest_mixture_of_other_formulas": [{"formula": "Zr", "share_of_atoms": 0.444}, {"formula": "HfZr2", "space_group": "P6/mmm", "share_of_atoms": 0.333, "formation_energy_eV_per_atom": -0.03, "structure_is_from": "OQMD"}, {"formula": "Ti", "share_of_atoms": 0.222}], "energy_above_that_mixture_meV_per_atom": 52}, "notes_on_the_results": {"notes": ["No lower state came from starting with parallel or opposed spins."]}, "run_times": {"relaxation_and_ground_state": ["The learned potential PET-MAD, first guess at the structure, which DFT may not use (9 atoms): 15 s on 4 vCPUs (AMD EPYC).", "r²SCAN single point, 14 runs: from 9 s (9 atoms, 192 k-points, light settings) to 48 s (18 atoms, 96 k-points, spin-polarised, light settings) on 4 vCPUs (AMD EPYC), summing to 5.7 min.", "r²SCAN single point, 2 runs (18 atoms, 96 k-points, spin-polarised, light settings): 12 to 22 s each on 16 vCPUs (AMD EPYC).", "r²SCAN relaxation (9 atoms, 300 k-points, 5 steps): 8 s on 16 vCPUs (AMD EPYC).", "r²SCAN single point with band energies (9 atoms, 325 k-points, bands at 128 k-points): 10 s on 16 vCPUs (AMD EPYC).", "r²SCAN single point with density of states (9 atoms, 160 k-points, 1,280-point k-mesh for the density of states): 21 s on 4 vCPUs (AMD EPYC).", "r²SCAN+SOC single point with density of states (9 atoms, 160 k-points, 1,280-point k-mesh for the density of states): 25 s on 16 vCPUs (AMD EPYC).", "Together these used 46 vCPU-minutes."]}}